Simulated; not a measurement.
{"formula": "HgIn2Te4", "space_group": "I-42m", "property": "the band gap in LAK, TASK, mTASK or HLE17, semilocal stand-ins for a hybrid", "method": {"name": "a meta-GGA made for gaps, starting from the crystal as relaxed in r²SCAN+rVV10", "program": "VASP 6.6.1", "settings": {"functional": "LAK"}, "run_in": "LAK", "in_general": "Each meta-GGA is self-consistent on the ground state's structure and magnetic order, without spin–orbit coupling. In our tests against measured gaps, mean errors for s–p semiconductors and wide-gap insulators were: TASK +0.1 and −0.5 eV, mTASK +0.4 and +0.5, LAK −0.2 and −2.4, HLE17 −0.3 and −1.7, and r²SCAN −0.6 and −2.5. All were low for oxides with empty d shells, and TASK averaged −0.7 in oxides and fluorides. VASP gives the levels, and our own scripts find the band edges. Any check in GPAW calls Libxc through a wrapper of our own for LAK and HLE17, and makes some of its PAW files afresh.", "caveats": ["Two orderings of Hg and In have been reported. This is the one in I-42m, and the one in I-4 is calculated apart."]}, "structure": {"cell": {"a": 6.217, "c": 12.663}, "sites": [["Hg", "2a", 0, 0, 0], ["In", "4d", 0, 0.5, 0.25], ["Te", "8i", 0.2794, 0.2794, 0.1131]], "relaxed_in": "r²SCAN+rVV10", "starting_structure": "a guess, made by ordering Hg and In as in a defect stannite, in the cell of an entry of the Crystallography Open Database"}, "values": {"band_gap_in_LAK_in_eV": 1.06, "excess_of_the_least_direct_gap_over_the_band_gap_in_LAK_in_eV": 0}, "notes_on_the_results": {"notes": ["Band gap in LAK, by VASP, on the structure that r²SCAN+rVV10 gave: 1.06 eV, direct, at Γ.", "Band gap in r²SCAN+rVV10 itself, by our DFT code in the ground state: 0.86 eV, direct, at Γ."]}, "run_times": {"this_calculation": ["VASP, LAK ground state and band-edge search (7 atoms, 75 k-points): 3.2 min on 16 vCPUs (AMD EPYC)."]}}